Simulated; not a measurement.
{"formula": "BaAg2Zn", "space_group": "R3m", "property": "plasma frequency and Fermi velocity", "method": {"name": "r²SCAN", "program": "The DFT code and BoltzTraP2 26.3.1", "known_error": "In our tests on 28 metals, its plasma frequencies missed the measured ones by 13% in the median and were mostly too high, most of all in the magnets Fe and FeSn, at 1.7 and 2.6 times the measured."}, "notes": ["BoltzTraP2 interpolated the bands from 550 irreducible k-points. The sums over the Fermi surface are at 300 K, without spin–orbit coupling. The plasma frequency is Drude's, unscreened. All electrons are taken to have one mean free path λ, which isn't calculated. Correlations that make electrons heavier are left out."], "caution": "The crystal's structure or ground state is in some doubt; see the notes after the results.", "values": {"plasma_frequency_eV": 4.67, "rms_fermi_velocity_1e5_m_per_s": 6.73, "resistivity_times_mean_free_path_1e-16_ohm_m2": 16.6, "lowest_plasma_frequency_eV": 2.83, "highest_plasma_frequency_eV": 5.36, "resistivity_times_mean_free_path_along_best_axis_1e-16_ohm_m2": 13.5, "resistivity_times_mean_free_path_along_worst_axis_1e-16_ohm_m2": 30.9}, "structure": {"cell": {"a": 4.659, "c": 16.9}, "sites": [["Ba", "3a", 0, 0, 0], ["Ag", "3a", 0, 0, 0.1955], ["Ag", "3a", 0, 0, 0.4869], ["Zn", "3a", 0, 0, 0.8028]], "relaxed_in": "r²SCAN", "starting_structure": "a calculated one from the Alexandria database"}, "ground_state": {"method": "r²SCAN", "program": "dft", "energy_above_hull_meV_per_atom": 61, "magnetic_order": "none"}, "notes_on_the_results": {"notes": ["The plasma frequency is 5.36 eV in the ab plane and 2.83 along c, with a root mean square of 4.67. On their own k-mesh, these sums have 0.49 states per eV and atom at the Fermi level.", "The resistivity times λ is 13.5 × 10⁻¹⁶ Ω m² in the ab plane and 30.9 along c, with a harmonic mean of 16.6.", "The remaining notes are on the crystal's structure and ground state.", "Another structure of this formula, one from OQMD in space group R-3m, lies 15 meV per atom below the crystal."]}, "run_times": {"this_property": ["r²SCAN single point with band energies, 4 runs (4 atoms, 500 k-points): from 13 s (bands at 208 k-points) to 43 s (bands at 320 k-points) on 4 vCPUs (Intel Xeon), summing to 1.7 min.", "r²SCAN single point with band energies (4 atoms, 500 k-points, bands at 550 k-points): 11 s on 16 vCPUs (Intel Xeon).", "BoltzTraP2, band interpolation and Boltzmann transport, 3 runs (4 atoms, 3 bands): from 6 s (208 irreducible k-points) to 7 s (550 irreducible k-points) on 4 vCPUs (AMD EPYC), summing to 20 s.", "Together these used 11 vCPU-minutes."]}}